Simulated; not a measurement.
{"formula": "BSeS", "space_group": "P-1", "property": "effective masses", "method": {"name": "r²SCAN+rVV10 without spin–orbit coupling or phonons, as the bare bands' conductivity masses, averaged over each edge's carriers at 300 K", "program": "The DFT code and BoltzTraP2 26.3.1", "known_error": "In our tests against HSE06 with spin–orbit coupling, r²SCAN's mean masses were 8% off for the electrons of 12 semiconductors and 13% off for the holes of nine, which were mostly too light."}, "notes": ["A carrier's mass is the harmonic mean over directions.", "The distance to the next band is the least at one k-point, among the states within 0.1 eV of the edge.", "Coordinates of k are in the reciprocal axes of the conventional cell.", "The remaining notes are on the crystal's structure and ground state.", "The gap in r²SCAN+rVV10 is typically 20 to 30% too narrow, by our tests."], "structure": {"cell": {"a": 4.104, "b": 5.675, "c": 6.256, "alpha": 87.86, "beta": 78.85, "gamma": 71.41}, "sites": [["B", "2i", 0.1336, 0.0655, 0.3499], ["Se", "2i", 0.3621, 0.1929, 0.097], ["S", "2i", 0.1312, 0.7486, 0.4068]], "relaxed_in": "r²SCAN+rVV10", "starting_structure": "a calculated one from the Alexandria database"}, "values": {"electron_mass_mₑ": 2.4, "electron_masses_by_direction_mₑ": {"at 22° from [1−1−1]": 1.4, "at 14° from b": 2.3, "at 23° from [101]": 12}, "electron_density_of_states_mass_mₑ": 5.2, "effective_density_of_conduction_states_at_300_K_per_cm3": 2.9e+20, "conduction_bottom_at": "near k = (0.04, 0.39, 0.09)", "distance_to_the_next_conduction_band_eV": 0.32, "hole_mass_mₑ": 0.87, "hole_masses_by_direction_mₑ": {"at 27° from [10−1]": 0.35, "at 16° from [1−11]": 2.1, "at 19° from b": 7.0}, "hole_density_of_states_mass_mₑ": 1.6, "effective_density_of_valence_states_at_300_K_per_cm3": 5.3e+19, "valence_top_at": "zone-boundary point k = (0, 0.5, −0.5)", "distance_to_the_next_valence_band_eV": 0.74}, "ground_state": {"method": "r²SCAN+rVV10", "program": "dft", "energy_above_hull_meV_per_atom": 74, "magnetic_order": "none"}, "run_times": {"this_property": ["r²SCAN+rVV10 single point with band energies, 5 runs (6 atoms, 84 k-points): from 4 s (bands at 264 k-points) to 6 s (bands at 320 k-points) on 16 vCPUs (AMD EPYC), summing to 27 s.", "r²SCAN+rVV10 single point with band energies (6 atoms, 84 k-points, bands at 1 k-point): 8 s on 4 vCPUs (AMD EPYC).", "BoltzTraP2, band interpolation and Boltzmann transport (6 atoms, 3 bands, 737 irreducible k-points): 14 s on 4 vCPUs (AMD EPYC).", "Together these used 8.7 vCPU-minutes."]}}